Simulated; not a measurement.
{"formula": "MgInVS4", "space_group": "Imma", "property": "altermagnetism and spin splitting", "method": {"name": "r²SCAN", "program": "dft", "known_error": "Its classing of a given order agreed with a second analysis for all 137 antiferromagnets in our tests, so it is as sure as the calculated order and structure."}, "notes": ["These values belong to the calculated collinear order, which may well not be the real one, and another order would have others.", "The remaining notes are on the crystal's structure and ground state.", "r²SCAN can choose the wrong magnetic order, or give one to a crystal that really has none."], "caution": "The crystal's structure or ground state is in some doubt; see the notes after the results.", "values": {"is_altermagnet": false, "largest_spin_moment_within_a_sphere_μB": 1.75, "best_other_order_less_best_altermagnet_meV_per_magnetic_atom": -7.2}, "structure": {"cell": {"a": 7.277, "b": 7.46, "c": 10.784}, "sites": [["Mg", "4e", 0, 0.25, 0.6242], ["In", "4a", 0, 0, 0], ["V", "4c", 0.25, 0.25, 0.25], ["S", "8h", 0, 0.024, 0.246], ["S", "8i", 0.2435, 0.25, 0.0197]], "relaxed_in": "r²SCAN", "starting_structure": "a calculated one from the Alexandria database"}, "ground_state": {"method": "r²SCAN", "program": "dft", "energy_above_hull_meV_per_atom": 50, "magnetic_order": "antiferromagnetic"}, "notes_on_the_results": {"notes": ["In the calculated order, spins are parallel out to 3.64 Å, and opposed in half of the V–V pairs at 6.56 Å and in none at 7.28 Å. The real crystal's pattern can be another.", "It isn't an altermagnet, since a translation takes one spin's atoms to the other's, which makes the two spins' bands the same at every k-point. Of the orders that were searched, the best altermagnet lies 7.2 meV per V higher.", "The remaining notes are on the crystal's structure and ground state.", "The crystal's relaxation began in space group Imm2 with 14 atoms in the primitive cell, and ended within 0.03 Å of the higher symmetry of space group Imma.", "In its magnetic order, a distortion strains the crystal by up to 0.4% and shifts atoms by up to 0.02 Å, which is averaged out in the structure that is given.", "Without a U, the gap in r²SCAN of a compound with moments on an open d shell can be several times too narrow."]}}